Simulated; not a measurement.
{"material": "amorphous Sr₀.₈Al₀.₂O₀.₈N₀.₂ on 4H-SiC", "family": "amorphous insulators on GaN and silicon carbide", "design": {"channel": "4H-SiC", "host": "Sr", "guest": "Al", "share": 0.2, "nitrogen": 0.2}, "what": "one periodic stack of amorphous Sr₀.₈Al₀.₂O₀.₈N₀.₂ and 4H-SiC(0001), with two interfaces", "formula": "Al10Sr40C120H24N12O49Si120", "method": "Quenched from the melt with the learned potential PET-MAD, and partly relaxed in r²SCAN with the channel's inner planes held. The barriers use this stack's line-up, HSE06 edges for the channel, and dielectric-dependent PBE0 edges for the vibrating glass. The channel is two mirrored halves, whose backs are capped with hydrogen and face each other across a gap.", "check_against_measurements": {"summary": "Barriers for holes were compared with 18 photoemission values from three groups, mostly of simple oxides on GaN. A change of insulator within one group's values was 0.63 eV off, against 1.03 eV for predicting no change, but among the metal oxides alone it was hardly better than predicting no change. Barriers for electrons failed the same check (1.6 eV off, no better than no change), and oxynitrides, the interface's own dipole and the other properties are unchecked.", "properties": {"barrier for holes": {"bar": "missed, with an error in a change of 0.63 eV, where 0.5 was allowed and predicting no change gives 1.03", "least_change_taken_as_resolved": "0.65 eV"}}, "failed": {"barrier for electrons": "an error in a change of 1.63 eV, against a bar of 0.50 and 1.60 for predicting no change"}}, "known_limit": "Against 12 measured cases on GaN and SiC, ten of this method's conduction edges were within about 0.8 eV, as often high as low. MgO's was about 3 eV too low, and that of an oxide of Al and Ti 1.5 eV too high. So a change in the barrier for electrons between insulators was no better than predicting none.", "caveats": ["By our own rule, a cell is partly crystallised if its cations' strongest Bragg peak is over half a perfect crystal's. Glassy ones have 0.15 to 0.4 of it, and some lie between.", "The hybrid's gaps of these glasses can miss those of real films by about 2 eV either way. Silica's is 9.9 eV against a measured 8.9 (Afanas'ev and Stesmans, 2000), and MgO's barriers on GaN are 2.3 eV for holes and 0.1 for electrons, against a measured 1.2 and 2.8 (Supardan and colleagues, 2019)."], "quench_ps": 13.8, "partly_crystallised": false, "strongest_bragg_peak_of_the_cations": 0.19, "barriers_ev": {"electrons": -0.433, "holes": -0.088}, "r2scan_gap_at_one_k_point_ev": 0.72, "largest_force_left_ev_angstrom": 0.038, "structure_from_learned_potential": {"lattice_angstrom": [[9.228, 5.328, 0.0], [-9.228, 5.328, 0.0], [0.0, 0.0, 51.477]], "sites_fractional": [["Si", 0.9945, 0.497, 0.5351], ["Si", 0.1378, 0.8184, 0.5307], ["Si", 0.005, 0.0094, 0.5328], ["Si", 0.171, 0.337, 0.5316], ["Si", 0.328, 0.6663, 0.5347], ["Si", 0.3308, 0.1642, 0.5323], ["Si", 0.5047, 0.5048, 0.5347], ["Si", 0.6706, 0.8375, 0.536], ["Si", 0.4901, 0.992, 0.5351], ["Si", 0.6664, 0.3411, 0.5332], ["Si", 0.8653, 0.6855, 0.5313], ["Si", 0.8344, 0.1699, 0.5245], ["C", 0.1616, 0.6618, 0.5206], ["C", 0.3247, 0.9925, 0.5217], ["C", 0.1688, 0.171, 0.5195], ["C", 0.3368, 0.5047, 0.521], ["C", 0.5004, 0.8323, 0.5221], ["C", 0.4984, 0.3339, 0.5207], ["C", 0.6769, 0.6728, 0.5229], ["C", 0.8341, 0.002, 0.5209], ["C", 0.6631, 0.1671, 0.5218], ["C", 0.835, 0.5024, 0.5203], ["C", 0.0011, 0.852, 0.5158], ["C", 0.0026, 0.3367, 0.5198], ["Si", 0.1659, 0.6655, 0.484], ["Si", 0.3311, 0.9976, 0.4842], ["Si", 0.1673, 0.1668, 0.4832], ["Si", 0.3346, 0.5013, 0.4841], ["Si", 0.4995, 0.8324, 0.4847], ["Si", 0.4996, 0.3342, 0.4839], ["Si", 0.6685, 0.6678, 0.4848], ["Si", 0.8333, 0.9986, 0.4832], ["Si", 0.6649, 0.1663, 0.4834], ["Si", 0.8337, 0.5009, 0.4837], ["Si", 0.0001, 0.8365, 0.4814], ["Si", 0.0014, 0.3352, 0.4828], ["C", 0.1667, 0.5, 0.4713], ["C", 0.3333, 0.8333, 0.4713], ["C", 0.1667, 1.0, 0.4713], ["C", 0.3333, 0.3333, 0.4713], ["C", 0.5, 0.6667, 0.4713], ["C", 0.5, 0.1667, 0.4713], ["C", 0.6667, 0.5, 0.4713], ["C", 0.8333, 0.8333, 0.4713], ["C", 0.6667, 1.0, 0.4713], ["C", 0.8333, 0.3333, 0.4713], ["C", 0.0, 0.6667, 0.4713], ["C", 0.0, 0.1667, 0.4713], ["Si", 0.1667, 0.5, 0.4345], ["Si", 0.3333, 0.8333, 0.4345], ["Si", 0.1667, 1.0, 0.4345], ["Si", 0.3333, 0.3333, 0.4345], ["Si", 0.5, 0.6667, 0.4345], ["Si", 0.5, 0.1667, 0.4345], ["Si", 0.6667, 0.5, 0.4345], ["Si", 0.8333, 0.8333, 0.4345], ["Si", 0.6667, 1.0, 0.4345], ["Si", 0.8333, 0.3333, 0.4345], ["Si", 0.0, 0.6667, 0.4345], ["Si", 0.0, 0.1667, 0.4345], ["C", 0.1667, 0.6667, 0.4223], ["C", 0.3333, 0.0, 0.4223], ["C", 0.1667, 0.1667, 0.4223], ["C", 0.3333, 0.5, 0.4223], ["C", 0.5, 0.8333, 0.4223], ["C", 0.5, 0.3333, 0.4223], ["C", 0.6667, 0.6667, 0.4223], ["C", 0.8333, 0.0, 0.4223], ["C", 0.6667, 0.1667, 0.4223], ["C", 0.8333, 0.5, 0.4223], ["C", 0.0, 0.8333, 0.4223], ["C", 0.0, 0.3333, 0.4223], ["Si", 0.1667, 0.6667, 0.3856], ["Si", 0.3333, 0.0, 0.3856], ["Si", 0.1667, 0.1667, 0.3856], ["Si", 0.3333, 0.5, 0.3856], ["Si", 0.5, 0.8333, 0.3856], ["Si", 0.5, 0.3333, 0.3856], ["Si", 0.6667, 0.6667, 0.3856], ["Si", 0.8333, 0.0, 0.3856], ["Si", 0.6667, 0.1667, 0.3856], ["Si", 0.8333, 0.5, 0.3856], ["Si", 0.0, 0.8333, 0.3856], ["Si", 0.0, 0.3333, 0.3856], ["C", 1.0, 0.5, 0.3735], ["C", 0.1667, 0.8333, 0.3735], ["C", 0.0, 0.0, 0.3735], ["C", 0.1667, 0.3333, 0.3735], ["C", 0.3333, 0.6667, 0.3735], ["C", 0.3333, 0.1667, 0.3735], ["C", 0.5, 0.5, 0.3735], ["C", 0.6667, 0.8333, 0.3735], ["C", 0.5, 1.0, 0.3735], ["C", 0.6667, 0.3333, 0.3735], ["C", 0.8333, 0.6667, 0.3735], ["C", 0.8333, 0.1667, 0.3735], ["Si", 1.0, 0.5, 0.3367], ["Si", 0.1667, 0.8333, 0.3367], ["Si", 0.0, 0.0, 0.3367], ["Si", 0.1667, 0.3333, 0.3367], ["Si", 0.3333, 0.6667, 0.3367], ["Si", 0.3333, 0.1667, 0.3367], ["Si", 0.5, 0.5, 0.3367], ["Si", 0.6667, 0.8333, 0.3367], ["Si", 0.5, 1.0, 0.3367], ["Si", 0.6667, 0.3333, 0.3367], ["Si", 0.8333, 0.6667, 0.3367], ["Si", 0.8333, 0.1667, 0.3367], ["C", 0.1667, 0.6667, 0.3245], ["C", 0.3333, 0.0, 0.3245], ["C", 0.1667, 0.1667, 0.3245], ["C", 0.3333, 0.5, 0.3245], ["C", 0.5, 0.8333, 0.3245], ["C", 0.5, 0.3333, 0.3245], ["C", 0.6667, 0.6667, 0.3245], ["C", 0.8333, 0.0, 0.3245], ["C", 0.6667, 0.1667, 0.3245], ["C", 0.8333, 0.5, 0.3245], ["C", 0.0, 0.8333, 0.3245], ["C", 0.0, 0.3333, 0.3245], ["H", 0.1667, 0.6667, 0.3037], ["H", 0.3333, 0.0, 0.3037], ["H", 0.1667, 0.1667, 0.3037], ["H", 0.3333, 0.5, 0.3037], ["H", 0.5, 0.8333, 0.3037], ["H", 0.5, 0.3333, 0.3037], ["H", 0.6667, 0.6667, 0.3037], ["H", 0.8333, 0.0, 0.3037], ["H", 0.6667, 0.1667, 0.3037], ["H", 0.8333, 0.5, 0.3037], ["H", 0.0, 0.8333, 0.3037], ["H", 0.0, 0.3333, 0.3037], ["Si", 0.0014, 0.4991, 0.9962], ["Si", 0.1725, 0.8388, 0.9987], ["Si", 0.0043, 0.0036, 0.9984], ["Si", 0.1729, 0.3355, 0.9982], ["Si", 0.3305, 0.6685, 0.0092], ["Si", 0.3386, 0.1721, 0.9982], ["Si", 0.5037, 0.5015, 0.0091], ["Si", 0.6517, 0.8212, 0.9993], ["Si", 0.5004, 0.0054, 0.0004], ["Si", 0.6746, 0.3395, 0.9992], ["Si", 0.8406, 0.6714, 0.9959], ["Si", 0.8318, 0.1628, 0.9979], ["C", 0.1633, 0.6655, 0.0128], ["C", 0.336, 0.0057, 0.0123], ["C", 0.1709, 0.1705, 0.0116], ["C", 0.3354, 0.502, 0.0132], ["C", 0.4981, 0.8359, 0.0136], ["C", 0.5037, 0.3349, 0.0127], ["C", 0.671, 0.6678, 0.0122], ["C", 0.8272, 0.993, 0.0103], ["C", 0.6699, 0.1698, 0.0119], ["C", 0.8387, 0.5047, 0.0112], ["C", 0.0027, 0.8365, 0.0113], ["C", 0.002, 0.3318, 0.0102], ["Si", 0.1645, 0.6664, 0.0495], ["Si", 0.3329, 0.0013, 0.0485], ["Si", 0.1665, 0.1661, 0.0482], ["Si", 0.3323, 0.499, 0.0507], ["Si", 0.5007, 0.8354, 0.0501], ["Si", 0.5008, 0.3323, 0.0497], ["Si", 0.67, 0.6682, 0.0494], ["Si", 0.8325, 0.9989, 0.0478], ["Si", 0.6682, 0.1681, 0.0484], ["Si", 0.8353, 0.5012, 0.0477], ["Si", 0.0006, 0.8339, 0.0478], ["Si", 0.9992, 0.3323, 0.0475], ["C", 0.1667, 0.5, 0.061], ["C", 0.3333, 0.8333, 0.061], ["C", 0.1667, 1.0, 0.061], ["C", 0.3333, 0.3333, 0.061], ["C", 0.5, 0.6667, 0.061], ["C", 0.5, 0.1667, 0.061], ["C", 0.6667, 0.5, 0.061], ["C", 0.8333, 0.8333, 0.061], ["C", 0.6667, 1.0, 0.061], ["C", 0.8333, 0.3333, 0.061], ["C", 0.0, 0.6667, 0.061], ["C", 0.0, 0.1667, 0.061], ["Si", 0.1667, 0.5, 0.0978], ["Si", 0.3333, 0.8333, 0.0978], ["Si", 0.1667, 1.0, 0.0978], ["Si", 0.3333, 0.3333, 0.0978], ["Si", 0.5, 0.6667, 0.0978], ["Si", 0.5, 0.1667, 0.0978], ["Si", 0.6667, 0.5, 0.0978], ["Si", 0.8333, 0.8333, 0.0978], ["Si", 0.6667, 1.0, 0.0978], ["Si", 0.8333, 0.3333, 0.0978], ["Si", 0.0, 0.6667, 0.0978], ["Si", 0.0, 0.1667, 0.0978], ["C", 0.1667, 0.6667, 0.1101], ["C", 0.3333, 0.0, 0.1101], ["C", 0.1667, 0.1667, 0.1101], ["C", 0.3333, 0.5, 0.1101], ["C", 0.5, 0.8333, 0.1101], ["C", 0.5, 0.3333, 0.1101], ["C", 0.6667, 0.6667, 0.1101], ["C", 0.8333, 0.0, 0.1101], ["C", 0.6667, 0.1667, 0.1101], ["C", 0.8333, 0.5, 0.1101], ["C", 0.0, 0.8333, 0.1101], ["C", 0.0, 0.3333, 0.1101], ["Si", 0.1667, 0.6667, 0.1467], ["Si", 0.3333, 0.0, 0.1467], ["Si", 0.1667, 0.1667, 0.1467], ["Si", 0.3333, 0.5, 0.1467], ["Si", 0.5, 0.8333, 0.1467], ["Si", 0.5, 0.3333, 0.1467], ["Si", 0.6667, 0.6667, 0.1467], ["Si", 0.8333, 0.0, 0.1467], ["Si", 0.6667, 0.1667, 0.1467], ["Si", 0.8333, 0.5, 0.1467], ["Si", 0.0, 0.8333, 0.1467], ["Si", 0.0, 0.3333, 0.1467], ["C", 1.0, 0.5, 0.1589], ["C", 0.1667, 0.8333, 0.1589], ["C", 0.0, 0.0, 0.1589], ["C", 0.1667, 0.3333, 0.1589], ["C", 0.3333, 0.6667, 0.1589], ["C", 0.3333, 0.1667, 0.1589], ["C", 0.5, 0.5, 0.1589], ["C", 0.6667, 0.8333, 0.1589], ["C", 0.5, 1.0, 0.1589], ["C", 0.6667, 0.3333, 0.1589], ["C", 0.8333, 0.6667, 0.1589], ["C", 0.8333, 0.1667, 0.1589], ["Si", 1.0, 0.5, 0.1956], ["Si", 0.1667, 0.8333, 0.1956], ["Si", 0.0, 0.0, 0.1956], ["Si", 0.1667, 0.3333, 0.1956], ["Si", 0.3333, 0.6667, 0.1956], ["Si", 0.3333, 0.1667, 0.1956], ["Si", 0.5, 0.5, 0.1956], ["Si", 0.6667, 0.8333, 0.1956], ["Si", 0.5, 1.0, 0.1956], ["Si", 0.6667, 0.3333, 0.1956], ["Si", 0.8333, 0.6667, 0.1956], ["Si", 0.8333, 0.1667, 0.1956], ["C", 0.1667, 0.6667, 0.2079], ["C", 0.3333, 0.0, 0.2079], ["C", 0.1667, 0.1667, 0.2079], ["C", 0.3333, 0.5, 0.2079], ["C", 0.5, 0.8333, 0.2079], ["C", 0.5, 0.3333, 0.2079], ["C", 0.6667, 0.6667, 0.2079], ["C", 0.8333, 0.0, 0.2079], ["C", 0.6667, 0.1667, 0.2079], ["C", 0.8333, 0.5, 0.2079], ["C", 0.0, 0.8333, 0.2079], ["C", 0.0, 0.3333, 0.2079], ["H", 0.1667, 0.6667, 0.2287], ["H", 0.3333, 0.0, 0.2287], ["H", 0.1667, 0.1667, 0.2287], ["H", 0.3333, 0.5, 0.2287], ["H", 0.5, 0.8333, 0.2287], ["H", 0.5, 0.3333, 0.2287], ["H", 0.6667, 0.6667, 0.2287], ["H", 0.8333, 0.0, 0.2287], ["H", 0.6667, 0.1667, 0.2287], ["H", 0.8333, 0.5, 0.2287], ["H", 0.0, 0.8333, 0.2287], ["H", 0.0, 0.3333, 0.2287], ["O", 0.969, 0.454, 0.5659], ["O", 0.5966, 0.7735, 0.9692], ["Al", 0.6152, 0.1969, 0.6906], ["Sr", 0.1513, 0.8787, 0.8282], ["Sr", 0.5037, 0.6858, 0.5961], ["O", 0.0218, 0.9714, 0.6499], ["Sr", 0.8104, 0.9347, 0.8235], ["O", 0.0139, 0.0229, 0.967], ["Sr", 0.3523, 0.8415, 0.7563], ["Al", 0.0131, 0.6789, 0.9522], ["Al", 0.6702, 0.0116, 0.8909], ["Sr", 0.4881, 0.3207, 0.5963], ["O", 0.6591, 0.1577, 0.8741], ["O", 0.4932, 0.5226, 0.6702], ["O", 0.0362, 0.444, 0.7444], ["O", 0.4076, 0.7935, 0.7018], ["N", 0.6212, 0.8053, 0.643], ["Al", 0.297, 0.878, 0.6961], ["O", 0.9036, 0.1924, 0.6152], ["O", 0.6102, 0.3294, 0.6717], ["N", 0.8392, 0.678, 0.9629], ["O", 0.2106, 0.3658, 0.9678], ["O", 0.5996, 0.2028, 0.6186], ["O", 0.8156, 0.7754, 0.8629], ["Sr", 0.2729, 0.8379, 0.8865], ["N", 0.1489, 0.782, 0.6714], ["Sr", 0.7228, 0.1688, 0.5837], ["O", 0.405, 0.0095, 0.8433], ["O", 0.0173, 0.0259, 0.5652], ["O", 0.8009, 0.753, 0.7963], ["O", 0.6186, 0.9029, 0.862], ["Sr", 0.1943, 0.0195, 0.9393], ["N", 0.0233, 0.6215, 0.8527], ["O", 0.484, 0.9919, 0.5664], ["Al", 0.159, 0.5626, 0.8498], ["O", 0.6872, 0.0954, 0.8198], ["N", 0.814, 0.6942, 0.6714], ["Al", 0.5755, 0.0265, 0.8467], ["O", 0.2289, 0.2374, 0.6104], ["O", 0.3024, 0.7289, 0.6248], ["O", 0.0657, 0.7318, 0.9189], ["N", 0.199, 0.8866, 0.7261], ["Sr", 0.7679, 0.2536, 0.7558], ["O", 0.16, 0.7893, 0.7871], ["Sr", 0.5341, 0.6331, 0.8705], ["Sr", 0.9853, 0.2218, 0.6595], ["Sr", 0.3701, 0.772, 0.9486], ["Sr", 0.5263, 0.9888, 0.6421], ["N", 0.1819, 0.8288, 0.9668], ["N", 0.0156, 0.5138, 0.9636], ["Sr", 0.6691, 0.877, 0.6881], ["O", 0.6673, 0.3443, 0.5645], ["Sr", 0.7781, 0.589, 0.8293], ["O", 0.3105, 0.6622, 0.5662], ["Sr", 0.0465, 0.5343, 0.7881], ["O", 0.0835, 0.4834, 0.6507], ["O", 0.5074, 0.5085, 0.5659], ["Sr", 0.1097, 0.4287, 0.5998], ["Sr", 0.0573, 0.9615, 0.6956], ["O", 0.8252, 0.1518, 0.9661], ["Sr", 0.0032, 0.8433, 0.7636], ["O", 0.5135, 0.0832, 0.765], ["Sr", 0.6429, 0.1634, 0.9399], ["Sr", 0.3943, 0.1617, 0.7357], ["O", 0.5254, 0.9307, 0.9135], ["Sr", 0.6534, 0.5122, 0.7028], ["Sr", 0.7877, 0.4194, 0.6415], ["Sr", 0.2334, 0.8299, 0.5877], ["Al", 0.1749, 0.1807, 0.5786], ["Sr", 0.8009, 0.9102, 0.9436], ["O", 0.6432, 0.5497, 0.6207], ["O", 0.3032, 0.633, 0.8716], ["Sr", 0.8608, 0.3229, 0.838], ["O", 0.5111, 0.406, 0.8372], ["N", 0.0107, 0.7395, 0.5569], ["Al", 0.6515, 0.6467, 0.6496], ["O", 0.3632, 0.1963, 0.9674], ["O", 0.7721, 0.407, 0.7958], ["Sr", 0.8669, 0.6202, 0.8908], ["O", 0.1744, 0.2239, 0.6943], ["O", 0.6895, 0.8575, 0.5674], ["N", 0.0006, 0.6863, 0.6228], ["O", 0.8313, 0.6451, 0.7383], ["Sr", 0.5208, 0.1989, 0.8039], ["O", 0.8409, 0.0722, 0.9054], ["O", 0.1651, 0.3236, 0.5632], ["Sr", 0.6464, 0.5379, 0.7708], ["Sr", 0.3588, 0.2542, 0.6597], ["Sr", 0.4669, 0.2483, 0.8746], ["Sr", 0.0263, 0.3234, 0.9405], ["Sr", 0.8782, 0.9581, 0.6113], ["O", 0.5028, 0.9934, 0.9695], ["Sr", 0.8304, 0.5829, 0.5868], ["O", 0.7266, 0.1268, 0.6797], ["O", 0.4273, 0.0608, 0.6865], ["Sr", 0.0149, 0.0253, 0.8752], ["Sr", 0.3473, 0.6225, 0.6655], ["Sr", 0.2574, 0.3121, 0.8129], ["Sr", 0.2151, 0.3756, 0.7329], ["Al", 0.9835, 0.7849, 0.6515], ["O", 0.6653, 0.3413, 0.9681], ["O", 0.6534, 0.2871, 0.7208], ["N", 0.3714, 0.343, 0.7655], ["O", 0.2365, 0.058, 0.8923], ["Al", 0.1351, 0.6703, 0.6422], ["N", 0.1157, 0.4254, 0.8255], ["O", 0.3129, 0.1567, 0.5641], ["Sr", 0.0049, 0.6109, 0.7132], ["O", 0.0745, 0.0618, 0.8299], ["O", 0.5961, 0.4766, 0.902], ["Sr", 0.5759, 0.4797, 0.9478]]}, "structure_after_r2scan": {"lattice_angstrom": [[9.228, 5.328, 0.0], [-9.228, 5.328, 0.0], [0.0, 0.0, 51.477]], "sites_fractional": [["Si", 0.9943, 0.496, 0.535], ["Si", 0.137, 0.819, 0.5306], ["Si", 0.0024, 0.0069, 0.5323], ["Si", 0.1693, 0.3346, 0.5317], ["Si", 0.3277, 0.6632, 0.5342], ["Si", 0.3291, 0.1631, 0.5318], ["Si", 0.5036, 0.5015, 0.5344], ["Si", 0.6667, 0.835, 0.5357], ["Si", 0.4845, 0.9872, 0.5346], ["Si", 0.6641, 0.3356, 0.5334], ["Si", 0.8619, 0.6838, 0.531], ["Si", 0.8328, 0.168, 0.5249], ["C", 0.1614, 0.662, 0.5207], ["C", 0.3228, 0.9922, 0.5212], ["C", 0.1668, 0.1692, 0.5193], ["C", 0.3355, 0.5017, 0.5208], ["C", 0.4981, 0.8299, 0.5216], ["C", 0.4978, 0.3318, 0.5207], ["C", 0.6749, 0.6712, 0.5228], ["C", 0.8314, 1.0, 0.5209], ["C", 0.6607, 0.1633, 0.5218], ["C", 0.8327, 0.4998, 0.5206], ["C", 0.9991, 0.85, 0.5156], ["C", 0.0011, 0.3347, 0.5199], ["Si", 0.1659, 0.6657, 0.484], ["Si", 0.3305, 0.9972, 0.4841], ["Si", 0.1669, 0.1666, 0.4832], ["Si", 0.3344, 0.5005, 0.4841], ["Si", 0.4991, 0.8318, 0.4846], ["Si", 0.4996, 0.3338, 0.484], ["Si", 0.6683, 0.6674, 0.4848], ["Si", 0.833, 0.9985, 0.4831], ["Si", 0.6647, 0.1656, 0.4834], ["Si", 0.833, 0.5003, 0.4839], ["Si", 0.0001, 0.8365, 0.4813], ["Si", 0.0012, 0.3348, 0.4829], ["C", 0.1667, 0.5, 0.4713], ["C", 0.3333, 0.8333, 0.4713], ["C", 0.1667, 1.0, 0.4713], ["C", 0.3333, 0.3333, 0.4713], ["C", 0.5, 0.6667, 0.4713], ["C", 0.5, 0.1667, 0.4713], ["C", 0.6667, 0.5, 0.4713], ["C", 0.8333, 0.8333, 0.4713], ["C", 0.6667, 1.0, 0.4713], ["C", 0.8333, 0.3333, 0.4713], ["C", 0.0, 0.6667, 0.4713], ["C", 0.0, 0.1667, 0.4713], ["Si", 0.1667, 0.5, 0.4345], ["Si", 0.3333, 0.8333, 0.4345], ["Si", 0.1667, 1.0, 0.4345], ["Si", 0.3333, 0.3333, 0.4345], ["Si", 0.5, 0.6667, 0.4345], ["Si", 0.5, 0.1667, 0.4345], ["Si", 0.6667, 0.5, 0.4345], ["Si", 0.8333, 0.8333, 0.4345], ["Si", 0.6667, 1.0, 0.4345], ["Si", 0.8333, 0.3333, 0.4345], ["Si", 0.0, 0.6667, 0.4345], ["Si", 0.0, 0.1667, 0.4345], ["C", 0.1667, 0.6667, 0.4223], ["C", 0.3333, 0.0, 0.4223], ["C", 0.1667, 0.1667, 0.4223], ["C", 0.3333, 0.5, 0.4223], ["C", 0.5, 0.8333, 0.4223], ["C", 0.5, 0.3333, 0.4223], ["C", 0.6667, 0.6667, 0.4223], ["C", 0.8333, 0.0, 0.4223], ["C", 0.6667, 0.1667, 0.4223], ["C", 0.8333, 0.5, 0.4223], ["C", 0.0, 0.8333, 0.4223], ["C", 0.0, 0.3333, 0.4223], ["Si", 0.1667, 0.6667, 0.3856], ["Si", 0.3333, 0.0, 0.3856], ["Si", 0.1667, 0.1667, 0.3856], ["Si", 0.3333, 0.5, 0.3856], ["Si", 0.5, 0.8333, 0.3856], ["Si", 0.5, 0.3333, 0.3856], ["Si", 0.6667, 0.6667, 0.3856], ["Si", 0.8333, 0.0, 0.3856], ["Si", 0.6667, 0.1667, 0.3856], ["Si", 0.8333, 0.5, 0.3856], ["Si", 0.0, 0.8333, 0.3856], ["Si", 0.0, 0.3333, 0.3856], ["C", 1.0, 0.5, 0.3735], ["C", 0.1667, 0.8333, 0.3735], ["C", 0.0, 0.0, 0.3735], ["C", 0.1667, 0.3333, 0.3735], ["C", 0.3333, 0.6667, 0.3735], ["C", 0.3333, 0.1667, 0.3735], ["C", 0.5, 0.5, 0.3735], ["C", 0.6667, 0.8333, 0.3735], ["C", 0.5, 1.0, 0.3735], ["C", 0.6667, 0.3333, 0.3735], ["C", 0.8333, 0.6667, 0.3735], ["C", 0.8333, 0.1667, 0.3735], ["Si", 1.0, 0.5, 0.3367], ["Si", 0.1667, 0.8333, 0.3367], ["Si", 0.0, 0.0, 0.3367], ["Si", 0.1667, 0.3333, 0.3367], ["Si", 0.3333, 0.6667, 0.3367], ["Si", 0.3333, 0.1667, 0.3367], ["Si", 0.5, 0.5, 0.3367], ["Si", 0.6667, 0.8333, 0.3367], ["Si", 0.5, 1.0, 0.3367], ["Si", 0.6667, 0.3333, 0.3367], ["Si", 0.8333, 0.6667, 0.3367], ["Si", 0.8333, 0.1667, 0.3367], ["C", 0.1667, 0.6667, 0.3245], ["C", 0.3333, 0.0, 0.3245], ["C", 0.1667, 0.1667, 0.3245], ["C", 0.3333, 0.5, 0.3245], ["C", 0.5, 0.8333, 0.3245], ["C", 0.5, 0.3333, 0.3245], ["C", 0.6667, 0.6667, 0.3245], ["C", 0.8333, 0.0, 0.3245], ["C", 0.6667, 0.1667, 0.3245], ["C", 0.8333, 0.5, 0.3245], ["C", 0.0, 0.8333, 0.3245], ["C", 0.0, 0.3333, 0.3245], ["H", 0.1667, 0.6667, 0.3037], ["H", 0.3333, 0.0, 0.3037], ["H", 0.1667, 0.1667, 0.3037], ["H", 0.3333, 0.5, 0.3037], ["H", 0.5, 0.8333, 0.3037], ["H", 0.5, 0.3333, 0.3037], ["H", 0.6667, 0.6667, 0.3037], ["H", 0.8333, 0.0, 0.3037], ["H", 0.6667, 0.1667, 0.3037], ["H", 0.8333, 0.5, 0.3037], ["H", 0.0, 0.8333, 0.3037], ["H", 0.0, 0.3333, 0.3037], ["Si", 0.0007, 0.4961, 0.9961], ["Si", 0.169, 0.8356, 0.9981], ["Si", 0.0036, 0.0014, 0.9982], ["Si", 0.1747, 0.3354, 0.9985], ["Si", 0.3311, 0.6665, 0.01], ["Si", 0.3358, 0.1682, 0.9982], ["Si", 0.5039, 0.501, 0.0089], ["Si", 0.6523, 0.8209, 0.9995], ["Si", 0.4983, 0.002, 0.0005], ["Si", 0.6735, 0.3342, 0.9987], ["Si", 0.836, 0.6659, 0.9964], ["Si", 0.832, 0.1607, 0.9978], ["C", 0.164, 0.664, 0.0123], ["C", 0.3336, 0.0024, 0.0121], ["C", 0.1699, 0.1684, 0.0114], ["C", 0.3353, 0.5002, 0.0139], ["C", 0.4981, 0.8344, 0.0138], ["C", 0.503, 0.3332, 0.012], ["C", 0.6703, 0.6669, 0.0125], ["C", 0.8282, 0.9922, 0.0102], ["C", 0.6691, 0.1663, 0.0117], ["C", 0.8369, 0.5005, 0.011], ["C", 0.0008, 0.8337, 0.0112], ["C", 0.0024, 0.3303, 0.01], ["Si", 0.1647, 0.6664, 0.0493], ["Si", 0.3321, 0.0006, 0.0483], ["Si", 0.1661, 0.1656, 0.0481], ["Si", 0.3323, 0.4986, 0.051], ["Si", 0.5007, 0.8352, 0.0502], ["Si", 0.5009, 0.3324, 0.0494], ["Si", 0.6697, 0.6677, 0.0495], ["Si", 0.8325, 0.9984, 0.0477], ["Si", 0.668, 0.1675, 0.0483], ["Si", 0.8348, 0.5, 0.0476], ["Si", 0.0004, 0.8335, 0.0477], ["Si", 0.9992, 0.3318, 0.0475], ["C", 0.1667, 0.5, 0.061], ["C", 0.3333, 0.8333, 0.061], ["C", 0.1667, 1.0, 0.061], ["C", 0.3333, 0.3333, 0.061], ["C", 0.5, 0.6667, 0.061], ["C", 0.5, 0.1667, 0.061], ["C", 0.6667, 0.5, 0.061], ["C", 0.8333, 0.8333, 0.061], ["C", 0.6667, 1.0, 0.061], ["C", 0.8333, 0.3333, 0.061], ["C", 0.0, 0.6667, 0.061], ["C", 0.0, 0.1667, 0.061], ["Si", 0.1667, 0.5, 0.0978], ["Si", 0.3333, 0.8333, 0.0978], ["Si", 0.1667, 1.0, 0.0978], ["Si", 0.3333, 0.3333, 0.0978], ["Si", 0.5, 0.6667, 0.0978], ["Si", 0.5, 0.1667, 0.0978], ["Si", 0.6667, 0.5, 0.0978], ["Si", 0.8333, 0.8333, 0.0978], ["Si", 0.6667, 1.0, 0.0978], ["Si", 0.8333, 0.3333, 0.0978], ["Si", 0.0, 0.6667, 0.0978], ["Si", 0.0, 0.1667, 0.0978], ["C", 0.1667, 0.6667, 0.1101], ["C", 0.3333, 0.0, 0.1101], ["C", 0.1667, 0.1667, 0.1101], ["C", 0.3333, 0.5, 0.1101], ["C", 0.5, 0.8333, 0.1101], ["C", 0.5, 0.3333, 0.1101], ["C", 0.6667, 0.6667, 0.1101], ["C", 0.8333, 0.0, 0.1101], ["C", 0.6667, 0.1667, 0.1101], ["C", 0.8333, 0.5, 0.1101], ["C", 0.0, 0.8333, 0.1101], ["C", 0.0, 0.3333, 0.1101], ["Si", 0.1667, 0.6667, 0.1467], ["Si", 0.3333, 0.0, 0.1467], ["Si", 0.1667, 0.1667, 0.1467], ["Si", 0.3333, 0.5, 0.1467], ["Si", 0.5, 0.8333, 0.1467], ["Si", 0.5, 0.3333, 0.1467], ["Si", 0.6667, 0.6667, 0.1467], ["Si", 0.8333, 0.0, 0.1467], ["Si", 0.6667, 0.1667, 0.1467], ["Si", 0.8333, 0.5, 0.1467], ["Si", 0.0, 0.8333, 0.1467], ["Si", 0.0, 0.3333, 0.1467], ["C", 1.0, 0.5, 0.1589], ["C", 0.1667, 0.8333, 0.1589], ["C", 0.0, 0.0, 0.1589], ["C", 0.1667, 0.3333, 0.1589], ["C", 0.3333, 0.6667, 0.1589], ["C", 0.3333, 0.1667, 0.1589], ["C", 0.5, 0.5, 0.1589], ["C", 0.6667, 0.8333, 0.1589], ["C", 0.5, 1.0, 0.1589], ["C", 0.6667, 0.3333, 0.1589], ["C", 0.8333, 0.6667, 0.1589], ["C", 0.8333, 0.1667, 0.1589], ["Si", 1.0, 0.5, 0.1956], ["Si", 0.1667, 0.8333, 0.1956], ["Si", 0.0, 0.0, 0.1956], ["Si", 0.1667, 0.3333, 0.1956], ["Si", 0.3333, 0.6667, 0.1956], ["Si", 0.3333, 0.1667, 0.1956], ["Si", 0.5, 0.5, 0.1956], ["Si", 0.6667, 0.8333, 0.1956], ["Si", 0.5, 1.0, 0.1956], ["Si", 0.6667, 0.3333, 0.1956], ["Si", 0.8333, 0.6667, 0.1956], ["Si", 0.8333, 0.1667, 0.1956], ["C", 0.1667, 0.6667, 0.2079], ["C", 0.3333, 0.0, 0.2079], ["C", 0.1667, 0.1667, 0.2079], ["C", 0.3333, 0.5, 0.2079], ["C", 0.5, 0.8333, 0.2079], ["C", 0.5, 0.3333, 0.2079], ["C", 0.6667, 0.6667, 0.2079], ["C", 0.8333, 0.0, 0.2079], ["C", 0.6667, 0.1667, 0.2079], ["C", 0.8333, 0.5, 0.2079], ["C", 0.0, 0.8333, 0.2079], ["C", 0.0, 0.3333, 0.2079], ["H", 0.1667, 0.6667, 0.2287], ["H", 0.3333, 0.0, 0.2287], ["H", 0.1667, 0.1667, 0.2287], ["H", 0.3333, 0.5, 0.2287], ["H", 0.5, 0.8333, 0.2287], ["H", 0.5, 0.3333, 0.2287], ["H", 0.6667, 0.6667, 0.2287], ["H", 0.8333, 0.0, 0.2287], ["H", 0.6667, 0.1667, 0.2287], ["H", 0.8333, 0.5, 0.2287], ["H", 0.0, 0.8333, 0.2287], ["H", 0.0, 0.3333, 0.2287], ["O", 0.974, 0.4589, 0.5659], ["O", 0.5971, 0.7744, 0.9695], ["Al", 0.5938, 0.1678, 0.692], ["Sr", 0.1173, 0.8081, 0.829], ["Sr", 0.4948, 0.6701, 0.5958], ["O", 0.0015, 0.945, 0.649], ["Sr", 0.7689, 0.8509, 0.8235], ["O", 0.0143, 0.0191, 0.9667], ["Sr", 0.3238, 0.7849, 0.755], ["Al", 0.0002, 0.6672, 0.952], ["Al", 0.6347, 0.9532, 0.8914], ["Sr", 0.4791, 0.3069, 0.5961], ["O", 0.6343, 0.0967, 0.8718], ["O", 0.4708, 0.4885, 0.6684], ["O", 0.0123, 0.4005, 0.7447], ["O", 0.3771, 0.7515, 0.7016], ["N", 0.5925, 0.7782, 0.644], ["Al", 0.2712, 0.8416, 0.6966], ["O", 0.8907, 0.1722, 0.6145], ["O", 0.5874, 0.2955, 0.6721], ["N", 0.8286, 0.6658, 0.9635], ["O", 0.2214, 0.3732, 0.9682], ["O", 0.5731, 0.1721, 0.6192], ["O", 0.7729, 0.7026, 0.8618], ["Sr", 0.2436, 0.7852, 0.8886], ["N", 0.1299, 0.7605, 0.6706], ["Sr", 0.6999, 0.1422, 0.5847], ["O", 0.3713, 0.939, 0.8435], ["O", 0.0118, 0.0213, 0.5646], ["O", 0.7712, 0.6752, 0.7963], ["O", 0.5694, 0.8275, 0.8646], ["Sr", 0.1917, 0.0094, 0.9387], ["N", 0.9864, 0.5501, 0.8534], ["O", 0.4683, 0.9787, 0.5658], ["Al", 0.124, 0.4924, 0.8542], ["O", 0.652, 0.0131, 0.8198], ["N", 0.7934, 0.6665, 0.6708], ["Al", 0.5401, 0.953, 0.8469], ["O", 0.2179, 0.2231, 0.6102], ["O", 0.2738, 0.688, 0.6246], ["O", 0.0309, 0.7089, 0.9182], ["N", 0.1708, 0.8424, 0.7267], ["Sr", 0.7484, 0.2034, 0.7538], ["O", 0.1372, 0.7281, 0.7875], ["Sr", 0.4903, 0.563, 0.8715], ["Sr", 0.9565, 0.1899, 0.6599], ["Sr", 0.3605, 0.7545, 0.9515], ["Sr", 0.4913, 0.9564, 0.6436], ["N", 0.171, 0.8199, 0.966], ["N", 0.0142, 0.5082, 0.9634], ["Sr", 0.6401, 0.8467, 0.689], ["O", 0.6636, 0.3311, 0.5648], ["Sr", 0.7424, 0.5105, 0.8296], ["O", 0.3114, 0.6546, 0.5656], ["Sr", 0.0312, 0.4748, 0.7905], ["O", 0.0509, 0.4544, 0.6524], ["O", 0.5102, 0.5023, 0.5657], ["Sr", 0.0934, 0.4091, 0.6007], ["Sr", 0.0295, 0.9216, 0.696], ["O", 0.8275, 0.1505, 0.966], ["Sr", 0.9792, 0.7873, 0.7648], ["O", 0.4937, 0.0273, 0.7633], ["Sr", 0.639, 0.142, 0.9398], ["Sr", 0.3692, 0.1132, 0.7362], ["O", 0.492, 0.8999, 0.9141], ["Sr", 0.6277, 0.4822, 0.7019], ["Sr", 0.7659, 0.3983, 0.6414], ["Sr", 0.2159, 0.7958, 0.5872], ["Al", 0.1695, 0.1738, 0.5779], ["Sr", 0.8024, 0.8758, 0.9436], ["O", 0.6317, 0.5364, 0.6197], ["O", 0.2555, 0.5588, 0.8787], ["Sr", 0.8357, 0.2446, 0.8375], ["O", 0.4801, 0.3233, 0.8353], ["N", 0.0062, 0.7383, 0.5566], ["Al", 0.6312, 0.6234, 0.6493], ["O", 0.3568, 0.1894, 0.9672], ["O", 0.7518, 0.3342, 0.7956], ["Sr", 0.8326, 0.5634, 0.8915], ["O", 0.1469, 0.1879, 0.6933], ["O", 0.6824, 0.8533, 0.5673], ["N", 0.9796, 0.659, 0.6223], ["O", 0.8066, 0.6077, 0.7369], ["Sr", 0.4997, 0.1247, 0.8042], ["O", 0.8072, 0.0051, 0.9035], ["O", 0.1622, 0.3193, 0.5633], ["Sr", 0.626, 0.4675, 0.7692], ["Sr", 0.3307, 0.219, 0.6591], ["Sr", 0.4415, 0.1826, 0.8742], ["Sr", 0.0317, 0.3215, 0.9412], ["Sr", 0.8735, 0.9432, 0.609], ["O", 0.4937, 0.9837, 0.9697], ["Sr", 0.8193, 0.5726, 0.5852], ["O", 0.7062, 0.0971, 0.682], ["O", 0.4075, 0.0259, 0.6885], ["Sr", 0.9816, 0.9628, 0.8745], ["Sr", 0.3218, 0.5857, 0.6648], ["Sr", 0.2321, 0.2446, 0.8129], ["Sr", 0.1915, 0.3362, 0.7316], ["Al", 0.9626, 0.7598, 0.6505], ["O", 0.662, 0.3269, 0.9675], ["O", 0.63, 0.2601, 0.7222], ["N", 0.3453, 0.2966, 0.7639], ["O", 0.2087, 0.0097, 0.8908], ["Al", 0.1103, 0.6409, 0.6425], ["N", 0.0999, 0.3638, 0.8291], ["O", 0.3089, 0.1543, 0.5635], ["Sr", 0.9781, 0.5685, 0.7129], ["O", 0.0329, 0.9864, 0.8284], ["O", 0.5608, 0.4153, 0.9025], ["Sr", 0.5413, 0.4368, 0.9487]]}, "definitions": "The barrier for holes is the channel's valence edge less the insulator's, and that for electrons is the insulator's conduction edge less the channel's. By our own rule, the glass's valence edge passes over one filled level for every 20 anions, which in oxides usually puts it 0.2 to 0.7 eV under the highest, and with nitrogen can put it further. Its conduction edge passes over up to as many empty levels that are spread over fewer than ten atoms.", "run_times": ["r²SCAN and HSE06 on the channel's crystal (8 atoms): 8 s on 16 vCPUs (Intel Xeon).", "melt, quench and vibrations of the glass with PET-MAD, 6 runs (110 atoms): 1,805 to 2,743 s each on 4 vCPUs (AMD EPYC).", "r²SCAN relaxation of the glass in the DFT code, 5 runs (110 atoms): 132 to 558 s each on 16 vCPUs (AMD EPYC, Intel Xeon).", "levels of the glass in the DFT code, once with HSE06 and twice with dielectric-dependent PBE0, 5 runs (110 atoms): 309 to 393 s each on 16 vCPUs (AMD EPYC).", "r²SCAN relaxation of the glass in the DFT code, with no result: 374 s on 16 vCPUs (Intel Xeon).", "melt and quench of the insulator on the channel with PET-MAD, 10 runs (279 atoms): 952 to 2,575 s each on 16 vCPUs (AMD EPYC).", "r²SCAN relaxation of the stack in the DFT code, 10 runs (375 atoms): 271 to 1,254 s each on 16 vCPUs (AMD EPYC, Intel Xeon)."]}